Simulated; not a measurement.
{"formula": "Y4RhGa3", "space_group": "Pmm2", "property": "plasma frequency and Fermi velocity", "method": {"name": "r²SCAN", "program": "The DFT code and BoltzTraP2 26.3.1", "known_error": "In our tests on 28 metals, its plasma frequencies missed the measured ones by 13% in the median and were mostly too high, most of all in the magnets Fe and FeSn, at 1.7 and 2.6 times the measured."}, "notes": ["BoltzTraP2 interpolated the bands from 504 irreducible k-points. The sums over the Fermi surface are at 300 K, without spin–orbit coupling. The plasma frequency is Drude's, unscreened. All electrons are taken to have one mean free path λ, which isn't calculated. Correlations that make electrons heavier are left out.", "These are the figures of the magnetic order that is given, and can change much with that order."], "caution": "The crystal's structure or ground state is in some doubt; see the notes after the results.", "values": {"plasma_frequency_eV": 2.88, "rms_fermi_velocity_1e5_m_per_s": 2.91, "resistivity_times_mean_free_path_1e-16_ohm_m2": 18.8, "lowest_plasma_frequency_eV": 1.44, "highest_plasma_frequency_eV": 3.44, "resistivity_times_mean_free_path_along_best_axis_1e-16_ohm_m2": 13.5, "resistivity_times_mean_free_path_along_worst_axis_1e-16_ohm_m2": 61.7, "spin_polarisation_of_current_percent": 1}, "structure": {"cell": {"a": 4.134, "b": 4.195, "c": 10.704}, "sites": [["Y", "1a", 0, 0, 0], ["Y", "1b", 0, 0.5, 0.4831], ["Y", "1c", 0.5, 0, 0.7064], ["Y", "1d", 0.5, 0.5, 0.2109], ["Rh", "1a", 0, 0, 0.2744], ["Ga", "1b", 0, 0.5, 0.7744], ["Ga", "1c", 0.5, 0, 0.4195], ["Ga", "1d", 0.5, 0.5, 0.922]], "relaxed_in": "r²SCAN", "starting_structure": "a calculated one from the Alexandria database"}, "ground_state": {"method": "r²SCAN", "program": "dft", "energy_above_hull_meV_per_atom": 39, "magnetic_order": "ferromagnetic", "kind_of_order_is_decided_in_this_method": false}, "notes_on_the_results": {"notes": ["The plasma frequency is 3.44 eV along b, 3.31 along a and 1.44 along c, with a root mean square of 2.88.", "The resistivity times λ is 13.5 × 10⁻¹⁶ Ω m² along b, 14.4 along a and 61.7 along c, with a harmonic mean of 18.8.", "The mean plasma frequency is 2.04 eV for the majority spin and 2.03 eV for the minority spin, which add in squares. In these sums the two spins have 0.47 and 0.40 states per eV and atom, with root-mean-square velocities of 2.80 and 3.03 × 10⁵ m/s. With one relaxation time, the current's spin polarisation is 1%, in favour of the majority spin.", "The remaining notes are on the crystal's structure and ground state.", "The magnetic order is undecided, since the lowest states are too close to rank with confidence. DFT often gives a metal weak moments that the real one lacks, so this one's may not be real."]}, "run_times": {"this_property": ["r²SCAN single point with band energies, 5 runs (8 atoms, 486 k-points, spin-polarised): from 35 s (bands at 82 k-points) to 71 s (bands at 320 k-points) on 16 vCPUs (AMD EPYC), summing to 4.7 min.", "BoltzTraP2, band interpolation and Boltzmann transport, 3 runs (8 atoms): from 4 s (17 bands, 82 irreducible k-points) to 5 s (18 bands, 504 irreducible k-points) on 4 vCPUs (AMD EPYC), summing to 13 s.", "Together these used 76 vCPU-minutes."]}}